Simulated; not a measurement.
{"formula": "TlAsS2", "space_group": "P2_1/c", "property": "the gap in a hybrid that is tuned to an exact condition in this crystal", "method": {"name": "an optimally tuned hybrid, starting from the crystal as relaxed in r²SCAN+rVV10", "program": "Our DFT code; Quantum ESPRESSO 7.5 and the patched development version 8.0dev_s227 for the tuning; Wannier90 4.0.3", "run_in": "an optimally tuned hybrid with spin–orbit coupling", "in_general": "It is a PBE-based variant of Wing et al.'s hybrid (arXiv:2012.03278). Exact exchange has a share 1/ε∞ at long range. At short range it is tuned until removing an electron from a valence Wannier function costs its level's depth. Elements beyond Ni bring spin–orbit coupling. On 16 simple solids' measured cells, ours missed measured gaps by 0.13 eV on average, 0.4 at worst, allowing for omitted zero-point motion. Quantum ESPRESSO gives the energies, Wannier90 the function, pydefect the images' term and our DFT code the bands. Our own scripts find the share and the function's level and spread, and take spin–orbit coupling and off-mesh edges from a simpler hybrid.", "caveats": ["With r²SCAN's permittivity in place of a hybrid's, this version's gaps lay 0.1 eV under the published method's on average in 16 solids, and 0.3 eV under at most."]}, "notes": ["The crystal as relaxed in r²SCAN+rVV10 was calculated, with no atom moved, in a hybrid based on PBE whose share of exact exchange changes smoothly with the distance between electrons, from one value to another, and is half-way at 1.3 Å. That distance, set by a range parameter of 0.2 per bohr, is held fixed. Quantum ESPRESSO and Wannier90 tuned the share, and our DFT code gave the bands.", "None of the solids behind this hybrid's stated error has an element beyond Ba, so its error here may be larger."], "structure": {"cell": {"a": 6.097, "b": 11.36, "c": 12.3, "beta": 104.65}, "sites": [["Tl", "4e", 0.165, 0.1864, 0.0539], ["Tl", "4e", 0.2677, 0.5572, 0.8992], ["As", "4e", 0.2244, 0.6648, 0.1941], ["As", "4e", 0.4635, 0.0886, 0.8632], ["S", "4e", 0.1874, 0.5577, 0.6497], ["S", "4e", 0.2679, 0.0388, 0.681], ["S", "4e", 0.2788, 0.6851, 0.3754], ["S", "4e", 0.421, 0.2109, 0.3319]], "relaxed_in": "r²SCAN+rVV10", "starting_structure": "a measured one from the Crystallography Open Database"}, "values": {"band_gap_by_the_optimally_tuned_hybrid_in_eV": 2.27, "excess_of_the_least_direct_gap_over_the_band_gap_by_the_optimally_tuned_hybrid_in_eV": 0.18, "tuned_share_of_exact_exchange_at_short_range_in_%": 23.4, "spread_of_the_Wannier_function_that_it's_tuned_on_in_Å²": 2.96}, "notes_on_the_results": {"notes": ["At long range the share is 12.9%, the inverse of the electronic permittivity, which by perturbation theory in r²SCAN is 7.74, the mean of the principal values 7.02, 7.50 and 8.70.", "The share at short range was tuned on a Wannier function of the topmost isolated valence bands (7 per formula unit). Of the functions nearest to S, which make up 81% of the levels near the valence top, it had the highest mean level in a first trial. Its centre is at S, and its spread is 2.96 Å².", "In exact theory, taking an electron out of the highest filled level costs just that level's depth. A solid's bands are too spread out to show whether a hybrid obeys this, so it is asked of the function. In a cell of 64 atoms, with 0.23 eV added for the hole's periodic images, taking the electron out cost 0.04 eV more than the depth at a share of 21%, and 0.03 eV less than the depth at a share of 25%. A straight line through those gives the tuned share, 23.4%. An error of a tenth in the images' term would move that by 1.2 points.", "Band gap in the tuned hybrid, with spin–orbit coupling: 2.27 eV, indirect, from a point near k = (0.42, 0.04, −0.43) to Γ. The least direct gap is 2.45 eV, at the zone-boundary point k = (0.5, 0, 0). Without the coupling the band gap is 2.36 eV. The change that the coupling makes was found on a coarser k-mesh. Here k is in the reciprocal axes of the conventional cell."]}, "run_times": {"this_calculation": ["Our DFT code, r²SCAN DFPT permittivity and Born charges with their ground state (32 atoms, 20 k-points, further k-points of its own for the field's response): 4.8 min on 16 vCPUs (Intel Xeon).", "pydefect, image-charge correction: 2 s on 4 vCPUs (Intel Xeon).", "Our DFT code, PBE-based global hybrid single point with band energies, 2 runs (32 atoms, bands at 10 k-points): 4.7 min (6 k-points) and 10 min (12 k-points) on 32 vCPUs.", "Our DFT code, range-separated hybrid single point, 2 runs (32 atoms): 70 s (6 k-points) and 2.5 min (12 k-points) on 32 vCPUs (Intel Xeon).", "Our DFT code, r²SCAN+SOC single point with band energies (32 atoms, 12 k-points, with a search for the band edges over many further k-points): 44 s on 16 vCPUs (Intel Xeon).", "Our DFT code, PBE-based global hybrid+SOC single point with band energies (32 atoms, 6 k-points, bands at 3 k-points): 23 min on 32 vCPUs (AMD EPYC)."]}}